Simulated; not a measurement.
{"material": "amorphous Sc₀.₆Zr₀.₄O₁.₄₆N₀.₁₆ on GaN", "family": "amorphous insulators on GaN and silicon carbide", "design": {"channel": "GaN", "host": "Sc", "guest": "Zr", "share": 0.4, "nitrogen": 0.1}, "what": "band alignment of amorphous Sc₀.₆Zr₀.₄O₁.₄₆N₀.₁₆ on GaN(0001)", "method": "The line-up is the mean of 10 stacks in r²SCAN, and the insulator's edges are the median of 6 vibrating cells in dielectric-dependent PBE0. All were quenched with the learned potential PET-MAD. The channel's edges are HSE06's, with spin–orbit coupling. The code is our DFT code, but for the channel's lattice and spin–orbit shift and the permittivity, which are VASP's. The interfaces are abrupt, with no interlayer. A stack has a gap if r²SCAN gives it over 0.3 eV at its one k-point. The others are averaged in, and the barriers are unsound if they are the majority. The optical permittivity is from r²SCAN in VASP.", "check_against_measurements": {"summary": "Barriers for holes were compared with 18 photoemission values from three groups, mostly of simple oxides on GaN. A change of insulator within one group's values was 0.63 eV off, against 1.03 eV for predicting no change, but among the metal oxides alone it was hardly better than predicting no change. Barriers for electrons failed the same check (1.6 eV off, no better than no change), and oxynitrides, the interface's own dipole and the other properties are unchecked.", "properties": {"barrier for holes": {"bar": "missed, with an error in a change of 0.63 eV, where 0.5 was allowed and predicting no change gives 1.03", "least_change_taken_as_resolved": "0.65 eV"}}, "failed": {"barrier for electrons": "an error in a change of 1.63 eV, against a bar of 0.50 and 1.60 for predicting no change"}}, "known_limit": "Against 12 measured cases on GaN and SiC, ten of this method's conduction edges were within about 0.8 eV, as often high as low. MgO's was about 3 eV too low, and that of an oxide of Al and Ti 1.5 eV too high. So a change in the barrier for electrons between insulators was no better than predicting none.", "caveats": ["By our own rule, a cell is partly crystallised if its cations' strongest Bragg peak is over half a perfect crystal's. Glassy ones have 0.15 to 0.4 of it, and some lie between.", "The hybrid's gaps of these glasses can miss those of real films by about 2 eV either way. Silica's is 9.9 eV against a measured 8.9 (Afanas'ev and Stesmans, 2000), and MgO's barriers on GaN are 2.3 eV for holes and 0.1 for electrons, against a measured 1.2 and 2.8 (Supardan and colleagues, 2019)."], "percent_of_stacks_with_a_gap": 100.0, "channel_gap_ev": 3.154, "values": {"electron_barrier_ev": 1.455, "hole_barrier_ev": 0.15, "insulator_gap_ev": 4.758, "density_g_cm3": 4.36, "optical_permittivity": 4.604}, "standard_errors_of_sampling": {"electron_barrier_ev": 0.103, "hole_barrier_ev": 0.1, "insulator_gap_ev": 0.09, "density_g_cm3": 0.075, "optical_permittivity": 0.065}, "partly_crystallised_but_counted_with_the_rest": {"stacks": "0 of 10", "cells_of_the_glass": "1 of 6"}, "definitions": "The barrier for holes is the channel's valence edge less the insulator's, and that for electrons is the insulator's conduction edge less the channel's. By our own rule, the glass's valence edge passes over one filled level for every 20 anions, which in oxides usually puts it 0.2 to 0.7 eV under the highest, and with nitrogen can put it further. Its conduction edge passes over up to as many empty levels that are spread over fewer than ten atoms.", "run_times": ["r²SCAN and HSE06 on the channel's crystal in our DFT code (4 atoms): 11 s on 16 vCPUs (Intel Xeon).", "melt, quench and vibrations of the glass with PET-MAD, 6 runs (105 atoms): 2,000 to 2,181 s each on 4 vCPUs (AMD EPYC).", "r²SCAN relaxation of the glass in our DFT code, 6 runs (105 atoms): 146 to 685 s each on 16 vCPUs (AMD EPYC, Intel Xeon).", "levels of the glass in our DFT code, once with HSE06 and twice with dielectric-dependent PBE0, 6 runs (105 atoms): 254 to 1,085 s each on 16 vCPUs (AMD EPYC, Intel Xeon).", "melt and quench of the insulator on the channel with PET-MAD, 10 runs (289 atoms): 941 to 1,762 s each on 16 vCPUs (AMD EPYC, Intel Xeon).", "r²SCAN relaxation of the stack in our DFT code, 10 runs (379 atoms): 388 to 1,444 s each on 16 vCPUs (AMD EPYC, Intel Xeon)."]}